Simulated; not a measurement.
{"property": "capture of carriers at a defect's level", "host": "monoclinic HfO₂", "formula": "HfO2", "space_group": "P2_1/c", "defect": "Sc on a site of Hf next to Ta on a site of Hf", "symbol": "Sc_Hf–Ta_Hf", "level": "(-1/-2)", "series": ["Capture at the levels of Sc_Hf–Ta_Hf in monoclinic HfO₂", "Capture at the (-1/-2) level of Sc_Hf in monoclinic HfO₂, alone and with a neighbouring defect", "Capture at the (-1/-2) level of Ta_Hf in monoclinic HfO₂, alone and with a neighbouring defect"], "method": "Every value is calculated by DFT, and not measured, in our plane-wave PAW DFT code. Each is under its method's name: the screened hybrid HSE06; DD-r²SCAN, which is r²SCAN with a share of 1/ε∞ = 0.22 of unscreened exact exchange; the middle-range hybrid HISS; or plain r²SCAN, whose gap is too narrow. The cell has 144 sites, on r²SCAN's lattice, with one mean-value k-point and smooth cutoffs centred on 510 eV (HSE06 and HISS) and 540 eV (DD-r²SCAN and r²SCAN). Each charge's start came from a search of many sites, shapes and spins in r²SCAN and HSE06, on an earlier build. HSE06 relaxed those starts. To find two states that a downhill path joins, one charge's structure is then given the other charge and relaxed. Each method relaxed both states at those spins, and followed each along the line through the minima, with closed shells kept unpolarised. Lower electronic states were searched for at both minima's structures, and not at the other points. The points take a looser SCF tolerance than the default, which moved a test's energy by under 0.2 meV. Where the carrier leaves its orbital on the defect, the difference of the two curves is extended as a straight line. Levels have Kumagai and Oba's correction (Phys. Rev. B 89, 195205), and count from that method's own band edges. The ions beyond the cell are added, as a second vibration that a point charge displaces, to the relaxation energies, Huang–Rhys factors, light, barriers and cross-sections. Cross-sections follow Alkauskas, Yan and Van de Walle (Phys. Rev. B 90, 075202), on each method's anharmonic curves. All take HSE06's electron–phonon coupling with the bands within 26 meV of the edge, uncorrected for the cell's charge, and a point charge's Sommerfeld factor at HSE06's harmonic mean mass. That analysis is by our own code. There is no spin–orbit coupling, dispersion term, vibrational entropy or narrowing of the gap by vibrations.", "lab_check": {"result": "This kind missed most of the marks that were set before it was compared with measurements. Only its levels passed. The figures are HSE06's, mostly for Si, Ge and GaN, and no gate oxide or silicon nitride was checked.", "levels": "Passed in HSE06 and DD-r²SCAN, and missed in the other two. 55 of 57 were found, and missed by 0.13 eV on average (10% of the gap), and by up to 0.67. DD-r²SCAN's missed by 0.13, HISS's by 0.18 and r²SCAN's by 0.28. Differences within a host missed by 0.14 eV, which is 90% of their mean size, though those over 0.2 eV had the right sign in 93% of pairs. The only three in oxides (Ga₂O₃ and ZnO) were all about 0.4 eV too shallow (34 to 71% of their depth). HSE06's gaps of GaN and AlN are 8% too narrow, and the other hybrids' 5 to 16% too wide. Oxides' gaps may be further off.", "relaxation_energies": "Missed. 20 were too large by 0.17 eV on average (53% of the measured mean), as an offset and not a factor, and the other hybrids' were larger still. In GaN about 0.07 eV of that comes from how the measured ones are defined. Changes within a host were good to 28%, and those over 0.1 eV had the right sign in 96% of pairs. Ten phonon energies were 37% too low, largely as they leave out the ions beyond the cell.", "light": "Missed. All 16 energies were too low, by 0.45 eV on average (17%; DD-r²SCAN's missed by 12% and HISS's by 11%) and by up to 1.3 in ZnO, though changes over 0.2 eV within a host all had the right sign. Ten widths in GaN were within 11% on average, but their order was unreliable.", "cross_sections": "Missed badly. 30 of 44 got a value. The 16 that release under three times their relaxation energy were off by a median factor of 10, and by up to 10⁵. The other 14 were off by a median factor of about 6,000, and by up to 10¹⁰ or more, nearly all too low, as were all 7 at attractive centres.", "barriers": "Missed. The cross-sections' own had a value for only 11, which missed by 0.02 eV on average, or as much as their size. Of the 16 classical barriers on the curves, 8 were under 0.1 eV, and the rest were 0.12 to 2.3 eV. So a high barrier or a small cross-section here doesn't show that the real capture is slow."}, "known_error": "A random sample, of 69 levels of 25 defects, was repeated in HSE06 in a cell about twice as large, at one k-point. In gaps over 2 eV the levels moved by 0.3% of the gap on average, the relaxation energies by 1.5% of their mean and the barriers by 5% of theirs. In narrower gaps those were 1.3%, 7% and 27%, the last mostly in a few cases. Cross-sections typically moved under twofold, but at worst by over 10⁵ (in Ge). By the later, fuller set of those repeats, about one in nine distances between the minima, and one in seven Huang–Rhys factors, moved by 10% or more. Searching 26 crossings in all coordinates changed their barriers by about 20% of their mean, and lowered 5 by over 0.1 eV. In a small cell, VASP's HSE06 repeated 172 sums of the two relaxation energies to 0.3% of their mean in the wider gaps, and to 0.5% in the narrower. In one more it ended in another electronic state, and was 55% higher. A barrier that rests on an extended curve is rough. Searching 61 defects again, with three times the random moves, found a lower state at 7 of their 183 stable charges (4%).", "definitions": "Q is the mass-weighted distance along the straight line from the higher charge's minimum (x = 0) to the lower's (x = 1). A charge's relaxation energy is its energy at the other's structure above its own minimum. Its phonon energy is from the cell's curvature along Q about that minimum, and its Huang–Rhys factor counts the phonons in its relaxation. A barrier on the curves is the least classical energy at which the two states meet, with the carrier at its band's edge. Tunnelling or a crossing off the line can make a real activation energy far lower, and a repulsive centre's field adds to it. Marcus's is (released − λ)²/4λ, for the mean relaxation energy λ, where the two are within twofold. A capture is inverted if it releases more than the final charge's relaxation energy. Light's energies are vertical ones, between the level and that band's edge. They're given where they lie in the gap and both charges keep the carrier on the defect, and don't show that it glows. A width is at half height, for a Gaussian. It takes one vibration along the line for all those in the cell, and so is narrower than they would give wherever soft and stiff ones both take part. A cross-section is for direct capture by many phonons alone, into one final structure, and is the coefficient over √(3kT/m), with the density-of-states mass. It leaves out capture through excited or hydrogen-like states, other vibrations, Auger capture and light, so a real one can be far larger. The carrier is taken to be in its band, though many oxides trap holes by themselves. A host's atom between the sites, with an empty site beside it, has sometimes just swung aside by about 1 Å, with its bonds whole. A small v is a vacancy.", "notes_with_values_in_HSE06_unless_they_name_another_method": ["In this host HSE06 traps a hole with no defect, about 0.11 eV from its band's edge. So a defect binds one only by as much as its level is deeper than that.", "Some of these results are doubtful; see the notes after them."], "band_gap_eV": {"HSE06": 5.72, "DD-r²SCAN": 6.58, "HISS": 6.58, "r²SCAN": 4.59}, "level_above_valence_band_eV": {"HSE06": 5.41, "DD-r²SCAN": 5.82, "HISS": 6.08, "r²SCAN": 4.55}, "distance_between_the_minima_u½Å": {"HSE06": 1.51, "DD-r²SCAN": 1.49, "HISS": 1.47, "r²SCAN": 1.44}, "longest_move_of_an_atom_Å": {"HSE06": 0.08, "DD-r²SCAN": 0.09, "HISS": 0.09, "r²SCAN": 0.08}, "part_of_each_relaxation_energy_from_ions_beyond_the_cell_eV": 0.28, "states": [{"charge": -1, "net_spin_μB": 1, "structure_in_HSE06": "One Sc lies on a 7-fold site of Hf, with 7 O at 2.05 to 2.34 Å. One Ta lies on a 7-fold site of Hf, with 7 O at 2.02 to 2.23 Å. Those two atoms are 3.24 Å apart.", "relaxation_energy_eV": {"HSE06": 0.82, "DD-r²SCAN": 0.89, "HISS": 0.93, "r²SCAN": 0.71}, "phonon_energy_meV": {"HSE06": 45, "DD-r²SCAN": 48, "HISS": 51, "r²SCAN": 41}, "Huang_Rhys_factor": {"HSE06": 15.0, "DD-r²SCAN": 16.0, "HISS": 16.0, "r²SCAN": 14.0}}, {"charge": -2, "net_spin_μB": 2, "structure_in_HSE06": "One Sc lies on a 7-fold site of Hf, with 7 O at 2.05 to 2.38 Å. One Ta lies on a 7-fold site of Hf, with 7 O at 2.07 to 2.27 Å. Those two atoms are 3.26 Å apart.", "relaxation_is_a_rough_one_from_an_extended_curve_in": "r²SCAN", "relaxation_energy_eV": {"HSE06": 0.72, "DD-r²SCAN": 0.81, "HISS": 0.85, "r²SCAN": 0.59}, "phonon_energy_meV": {"HSE06": 42, "DD-r²SCAN": 45, "HISS": 48, "r²SCAN": 38}, "Huang_Rhys_factor": {"HSE06": 14.0, "DD-r²SCAN": 15.0, "HISS": 15.0, "r²SCAN": 12.0}}], "electron_capture": {"reaction": "Sc_Hf–Ta_Hf(-1) + e⁻ → Sc_Hf–Ta_Hf(-2)", "centre": "repulsive", "energy_released_eV": {"HSE06": 0.31, "DD-r²SCAN": 0.76, "HISS": 0.49, "r²SCAN": 0.04}, "barrier_on_the_curves_eV": {"HSE06": 0.07, "DD-r²SCAN": 0.0, "HISS": 0.04}, "Marcus's_barrier_eV": {"HSE06": 0.07, "DD-r²SCAN": 0.0, "HISS": 0.04, "r²SCAN": 0.14}, "absorbed_light_that_frees_the_carrier_eV": {"HSE06": 1.13, "DD-r²SCAN": 1.65, "HISS": 1.42, "r²SCAN": 0.75}, "direct_multiphonon_cross_section_at_300_K_cm²": {"HSE06": 5.1e-18, "DD-r²SCAN": 5e-17, "HISS": 1.1e-17, "r²SCAN": 2e-19}, "its_range_among_the_hybrids_in_decades": 1.0, "in_HSE06": {"coupling_eV_per_u½Å": 0.03, "coupling_taken_at": "Sc_Hf–Ta_Hf(-2)", "Sommerfeld_factor_at_300_K": 0.009, "coefficient_at_300_K_cm³_per_s": 4.8e-11, "cross_section_cm²": {"150 K": 9.2e-19, "450 K": 1.3e-17}, "its_activation_energy_near_300_K_eV": 0.06}}, "hole_capture": {"reaction": "Sc_Hf–Ta_Hf(-2) + h⁺ → Sc_Hf–Ta_Hf(-1)", "centre": "attractive", "energy_released_eV": {"HSE06": 5.41, "DD-r²SCAN": 5.82, "HISS": 6.08, "r²SCAN": 4.55}, "barrier_rests_on_an_extended_curve_in": "HSE06, DD-r²SCAN, HISS and r²SCAN", "barrier_on_the_curves_eV": {"HSE06": "over 2.5", "DD-r²SCAN": "over 2.5", "HISS": "over 2.5", "r²SCAN": "over 2.5"}, "Marcus's_barrier_eV": {"HSE06": "over 2.5", "DD-r²SCAN": "over 2.5", "HISS": "over 2.5", "r²SCAN": "over 2.5"}, "emitted_light_eV": {"HSE06": 4.59, "DD-r²SCAN": 4.93, "HISS": 5.15, "r²SCAN": 3.83}, "its_width_at_0_K_eV": {"HSE06": 0.52, "DD-r²SCAN": 0.54, "HISS": 0.56, "r²SCAN": 0.49}, "doubts_on_the_cross_section": "In HSE06 the capture releases over three times its relaxation energy, where one vibration gives far too little, and other routes usually take over. An attractive centre often captures much faster through its hydrogen-like states.", "direct_multiphonon_cross_section_at_300_K_cm²": {"HSE06": "under 1e-24", "DD-r²SCAN": "under 1e-24", "HISS": "under 1e-24", "r²SCAN": "under 1e-24"}, "in_HSE06": {"coupling_eV_per_u½Å": 0.025, "coupling_taken_at": "Sc_Hf–Ta_Hf(-1)", "Sommerfeld_factor_at_300_K": 30.0}}, "agreement_between_methods": {"the_level_lies": {"in the gap's upper half": "HSE06, DD-r²SCAN, HISS and r²SCAN"}, "the_lower_barrier_on_the_curves_is": {"the electron's": "HSE06, DD-r²SCAN, HISS and r²SCAN"}, "the_electron's_capture_is": {"not inverted": "HSE06, DD-r²SCAN, HISS and r²SCAN"}, "the_hole's_capture_is": {"inverted": "HSE06, DD-r²SCAN, HISS and r²SCAN"}, "range_of_λ_among_the_hybrids_as_percent_of_its_mean": 14}, "atoms_in_HSE06": {"orbital_that_takes_the_carrier": "By Löwdin's projections at x = 0.5 and one k-point, which can make like atoms differ, it has 65% on Ta1 (mostly d), and 3% on the half of the atoms that is furthest from the defect.", "bonds_and_near_distances_that_change_most_Å_from_-1_to_-2": ["O2–Ta1 2.018 → 2.113", "O1–Ta1 2.016 → 2.087", "Hf2–O2 2.066 → 2.002", "Hf3–O5 2.227 → 2.164", "Hf1–O10 2.239 → 2.182", "O5–Ta1 2.164 → 2.220"], "columns": "atom | place at x = 0, in Å from the defect's middle | move to x = 1, in Å | moments at x = 0 and 1, in μB | Bader charges likewise", "nearest_atoms": ["Sc1 | 1.22 -0.23 1.05 | -0.03 0.02 -0.02 | 0.01 0.01 | 2.18 2.17", "Ta1 | -1.22 0.23 -1.05 | -0.06 -0.01 -0.01 | 0.69 1.29 | 2.68 2.27", "O1 | -0.56 0.83 0.76 | 0.03 0.05 0.01 | 0.01 0.03 | -1.33 -1.34", "O2 | -0.04 1.67 -1.83 | 0.01 0.07 0.00 | 0.03 0.06 | -1.34 -1.35", "O3 | 0.45 -0.89 -0.84 | 0.01 0.00 0.00 | 0.03 0.03 | -1.33 -1.34", "O4 | 0.07 -1.75 1.81 | -0.01 0.00 0.00 | 0.00 0.00 | -1.36 -1.36", "O5 | -1.83 -1.26 -2.50 | -0.03 -0.06 -0.06 | 0.02 0.05 | -1.40 -1.41", "O6 | -2.84 1.32 -0.09 | -0.07 0.01 0.04 | 0.03 0.04 | -1.40 -1.42", "O7 | 2.82 -1.35 0.08 | 0.01 0.01 0.00 | 0.00 0.00 | -1.41 -1.42", "O8 | 1.90 1.25 2.51 | 0.01 0.01 0.00 | 0.00 0.00 | -1.41 -1.41", "O9 | -2.29 -1.34 0.12 | -0.02 -0.04 0.00 | 0.02 0.04 | -1.40 -1.41", "O10 | -2.33 1.23 -2.70 | -0.07 0.03 -0.03 | 0.01 0.04 | -1.40 -1.42", "O11 | 2.35 1.35 -0.13 | 0.01 0.01 0.00 | 0.00 0.00 | -1.40 -1.41", "O12 | 2.41 -1.30 2.75 | 0.00 0.00 0.00 | 0.00 0.00 | -1.41 -1.41", "Hf1 | -3.44 2.78 -1.52 | 0.02 -0.02 0.01 | 0.01 0.05 | 2.77 2.75", "Hf2 | 1.67 2.78 -1.52 | -0.02 0.00 -0.01 | 0.01 0.03 | 2.76 2.74", "Hf3 | -0.78 -2.82 -3.69 | -0.01 0.01 0.00 | 0.01 0.01 | 2.77 2.76"]}, "curves_in_HSE06": {"columns": "x | Q in u½Å | the cell's energy in eV above its own minimum, of Sc_Hf–Ta_Hf(-1) | of Sc_Hf–Ta_Hf(-2). Brackets mark a point that the curve leaves out, as one charge's electrons are changing their state there or before it, and a dash one that wasn't obtained.", "points": ["-2.37 | -3.58 | 2.485 | –", "-1.62 | -2.45 | 1.356 | –", "-1.05 | -1.59 | 0.596 | –", "-0.51 | -0.77 | 0.141 | (0.759)", "0.00 | 0.00 | 0.000 | 0.437", "0.25 | 0.38 | 0.034 | 0.254", "0.50 | 0.76 | 0.135 | 0.116", "0.75 | 1.13 | 0.303 | 0.029", "1.00 | 1.51 | 0.537 | 0.000", "1.55 | 2.34 | 1.277 | 0.146", "2.11 | 3.19 | (2.332) | 0.604", "2.68 | 4.06 | – | 1.401", "3.29 | 4.98 | – | 2.599"]}, "host_crystal": {"primitive_cell_Å": ["5.1136 0.0000 -0.0068", "0.0000 5.1816 0.0000", "-0.8647 0.0000 5.2237"], "supercell_matrix": [[-1, 2, -1], [1, 2, 1], [2, -1, -1]], "nearest_image_Å": 12.4, "means_over_directions_in_r²SCAN": {"optical_permittivity": 4.55, "static_permittivity": 17.6, "mean_longitudinal_optical_phonon_meV": 83}, "masses_of_one_band_and_valley_in_HSE06": {"electron": {"density_of_states": 1.6, "harmonic_mean": 1.3}, "hole": {"density_of_states": 3.1, "harmonic_mean": 2.7}}}, "notes_on_the_results": {"notes_with_values_in_HSE06_unless_they_name_another_method": ["In the search for starts this pair at -2 lay above its separated parts at every Fermi level, so there it isn't bound, and would last only while they can't move."]}, "run_times": ["HSE06 relaxation and search for lower electronic states in our DFT code, 3 runs (144 atoms): 41 to 57 s each on one H100.", "HSE06 in our DFT code: both charges' relaxations, the points of both curves, and the searches for lower electronic states (144 atoms): 341 s on one H100.", "HSE06 relaxation of the perfect supercell, and band edges in the primitive cell, in our DFT code (144 atoms): 19 s on one H200.", "HSE06 electron–phonon couplings with the band edges in our DFT code (144 atoms): 236 s on one H100.", "DD-r²SCAN in our DFT code: both charges' relaxations, the points of both curves, and the searches for lower electronic states (144 atoms): 443 s on one H100.", "DD-r²SCAN relaxation of the perfect supercell, and band edges in the primitive cell, in our DFT code (144 atoms): 17 s on one H200.", "HISS in our DFT code: both charges' relaxations, the points of both curves, and the searches for lower electronic states (144 atoms): 448 s on one H100.", "HISS relaxation of the perfect supercell, and band edges in the primitive cell, in our DFT code (144 atoms): 49 s on one H200.", "r²SCAN in our DFT code: both charges' relaxations, the points of both curves, and the searches for lower electronic states (144 atoms): 1,961 s on 32 vCPUs (AMD EPYC 9755).", "r²SCAN relaxation of the perfect supercell, and band edges in the primitive cell, in our DFT code (144 atoms): 20 s on 32 vCPUs (AMD EPYC)."]}